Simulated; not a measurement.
{"series": "Permittivity and gap: rutile TiO₂ with 2 Al for Ti and 1 O vacancy in 16 formula units, in the lowest arrangement found, as a (hkl) film strained 50% of the way to the lattice of RuO₂", "what_changes": "the film's plane", "about": "These values are gathered from the members' own records, and the series may have further members that aren't given here. A pair of members is compared in the methods that have both. The methods disagree on it if two put it in opposite orders, each by more than any stated margin, and it's otherwise too close to tell if one is within that margin. Signs are counted likewise. A percentage is null where the mean size is within the margin. Agreement between methods doesn't show that they're right.", "quantities": [{"quantity": "1000 over the static permittivity normal to the film", "methods_and_checks": ["DFT in VASP at 0 K, in small ordered cells, from structures that the learned potential PET-MAD proposed. Each functional has its own relaxations. A ferroelectric cell's permittivity is that of one frozen domain. So a dopant or strain that makes it more polar can lower it here, and yet raise it at room temperature, by bringing the Curie point nearer. No such permittivity has a check against measurements. Of the checks against measurements that bear on such cells, r²SCAN+rVV10 passed 1 and missed 4, as the members' records say. It missed the check of changes with doping and alloying. A doped cell is one arrangement in one shape of cell, either of which can decide the sign of a change. Undoped rutile TiO₂ is much too soft here. Its permittivity in r²SCAN+rVV10 is about 270 along a and 440 along c, against a measured 90 and 167 at room temperature, and 115 and 251 at 4 K (Samara and Peercy). So it probably turns polar too readily with strain or dopants. In PBEsol even the stress-free crystal distorts, by its vibration at (½, ½, ¼), which the real one doesn't."], "members": [{"member": "(101)", "note": "By formal charges, its ions' shifts give a polarisation in µC/cm² of 7.7 in r²SCAN+rVV10, 8.9 in PBEsol and 7.8 in the LDA. Its own record lists a doubt.", "LDA": 3.7}, {"member": "(110)", "note": "By formal charges, its ions' shifts give a polarisation in µC/cm² of 13.8 in r²SCAN+rVV10, 16.7 in PBEsol and 12.9 in the LDA. Its own record lists a doubt.", "r²SCAN+rVV10": 10.5, "PBEsol": 11.5, "LDA": 11.3}]}, {"quantity": "1000 over the mean static permittivity", "methods_and_checks": ["DFT in VASP at 0 K, in small ordered cells, from structures that the learned potential PET-MAD proposed. Each functional has its own relaxations. A ferroelectric cell's permittivity is that of one frozen domain. So a dopant or strain that makes it more polar can lower it here, and yet raise it at room temperature, by bringing the Curie point nearer. No such permittivity has a check against measurements. Of the checks against measurements that bear on such cells, r²SCAN+rVV10 passed 1 and missed 4, as the members' records say. It missed the check of changes with doping and alloying. A doped cell is one arrangement in one shape of cell, either of which can decide the sign of a change. Undoped rutile TiO₂ is much too soft here. Its permittivity in r²SCAN+rVV10 is about 270 along a and 440 along c, against a measured 90 and 167 at room temperature, and 115 and 251 at 4 K (Samara and Peercy). So it probably turns polar too readily with strain or dopants. In PBEsol even the stress-free crystal distorts, by its vibration at (½, ½, ¼), which the real one doesn't."], "members": [{"member": "(101)", "note": "By formal charges, its ions' shifts give a polarisation in µC/cm² of 7.7 in r²SCAN+rVV10, 8.9 in PBEsol and 7.8 in the LDA. Its own record lists a doubt.", "PBEsol": 4.4, "LDA": 6.2}, {"member": "(110)", "note": "By formal charges, its ions' shifts give a polarisation in µC/cm² of 13.8 in r²SCAN+rVV10, 16.7 in PBEsol and 12.9 in the LDA. Its own record lists a doubt.", "r²SCAN+rVV10": 10.6, "PBEsol": 12.3, "LDA": 9.8}]}, {"quantity": "the permittivity between fields of ±1 MV/cm normal to the film", "methods_and_checks": ["DFT in VASP at 0 K, in small ordered cells, from structures that the learned potential PET-MAD proposed. Each functional has its own relaxations. Of the checks against measurements that bear on such cells, r²SCAN+rVV10 passed none and missed 1, as the members' records say. A doped cell is one arrangement in one shape of cell, either of which can decide the sign of a change."], "members": [{"member": "(101)", "note": "The field switches it in PBEsol. Its own record lists a doubt.", "r²SCAN+rVV10": 181.0, "PBEsol": 229.0, "LDA": 168.0}, {"member": "(110)", "note": "Its own record lists a doubt.", "r²SCAN+rVV10": 94.1, "PBEsol": 87.1, "LDA": 89.0}], "agreement": {"margin": 5.0, "all methods": {"on_each_member's_sign": {"agree": 2, "disagree": 0}, "on_each_pair's_order": {"agree": 1, "disagree": 0}}, "PBEsol against r²SCAN+rVV10": {"on_each_member's_sign": {"agree": 2, "disagree": 0}, "on_each_pair's_order": {"agree": 1, "disagree": 0}, "mean_difference": 20.5, "mean_absolute_difference_as_percent_of_the_mean_size": 20.0, "mean_absolute_difference_in_changes_between_members_as_percent_of_their_mean_size": 63.3}, "LDA against r²SCAN+rVV10": {"on_each_member's_sign": {"agree": 2, "disagree": 0}, "on_each_pair's_order": {"agree": 1, "disagree": 0}, "mean_difference": -9.05, "mean_absolute_difference_as_percent_of_the_mean_size": 6.6, "mean_absolute_difference_in_changes_between_members_as_percent_of_their_mean_size": 9.1}}}, {"quantity": "the gap, in eV", "methods_and_checks": ["DFT in VASP at 0 K, in small ordered cells, from structures that the learned potential PET-MAD proposed. Each functional has its own relaxations, but for the hybrids and any G₀W₀, which are on the r²SCAN+rVV10 structures. Of the checks against measurements that bear on such cells, HSE06 passed 1 and missed none, as the members' records say. A doped cell is one arrangement in one shape of cell, either of which can decide the sign of a change."], "members": [{"member": "(101)", "note": "Its own record lists a doubt.", "r²SCAN+rVV10": 2.32, "PBEsol": 1.99, "LDA": 1.94, "HSE06": 3.52, "dielectric-dependent hybrid": 3.32}, {"member": "(110)", "note": "Its own record lists a doubt.", "r²SCAN+rVV10": 2.39, "PBEsol": 2.05, "LDA": 1.96, "HSE06": 3.58, "dielectric-dependent hybrid": 3.36}], "agreement": {"margin": 0.02, "all methods": {"on_each_member's_sign": {"agree": 2, "disagree": 0}, "on_each_pair's_order": {"agree": 0, "disagree": 0, "too_close_to_tell": 1}}, "PBEsol against r²SCAN+rVV10": {"on_each_member's_sign": {"agree": 2, "disagree": 0}, "on_each_pair's_order": {"agree": 1, "disagree": 0}, "mean_difference": -0.335, "mean_absolute_difference_as_percent_of_the_mean_size": 14.2, "mean_absolute_difference_in_changes_between_members_as_percent_of_their_mean_size": 14.3}, "LDA against r²SCAN+rVV10": {"on_each_member's_sign": {"agree": 2, "disagree": 0}, "on_each_pair's_order": {"agree": 0, "disagree": 0, "too_close_to_tell": 1}, "mean_difference": -0.405, "mean_absolute_difference_as_percent_of_the_mean_size": 17.2, "mean_absolute_difference_in_changes_between_members_as_percent_of_their_mean_size": 71.4}, "HSE06 against r²SCAN+rVV10": {"on_each_member's_sign": {"agree": 2, "disagree": 0}, "on_each_pair's_order": {"agree": 1, "disagree": 0}, "mean_difference": 1.2, "mean_absolute_difference_as_percent_of_the_mean_size": 50.7, "mean_absolute_difference_in_changes_between_members_as_percent_of_their_mean_size": 14.3}, "dielectric-dependent hybrid against r²SCAN+rVV10": {"on_each_member's_sign": {"agree": 2, "disagree": 0}, "on_each_pair's_order": {"agree": 1, "disagree": 0}, "mean_difference": 0.985, "mean_absolute_difference_as_percent_of_the_mean_size": 41.8, "mean_absolute_difference_in_changes_between_members_as_percent_of_their_mean_size": 42.9}}}]}